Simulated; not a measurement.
{"material": "Hf0.5Zr0.5O2 with Y on 6.25% of the cation sites and Ta on 6.25% of the cation sites, as a (001) film at 0% biaxial strain", "series": ["Fluorite oxides with 2 Y on cation sites and 2 Ta on cation sites, in a cell of 32 formula units, as a (001) film at 0% strain: the host changes", "Hf0.5Zr0.5O2 with 2 X on cation sites and 2 Ta on cation sites, in a cell of 32 formula units, as a (001) film at 0% strain: the element X changes", "Hf0.5Zr0.5O2 with 2 Y on cation sites and 2 Ta on cation sites, in a cell of 32 formula units, as a (001) film: the strain changes"], "method": "Plane-wave PAW DFT in our DFT code, with static nuclei, in a neutral periodic cell of 32 formula units, Hf14Zr14Y2Ta2O64. Structures were searched with the learned potential PET-MAD, which also proposed the steps, and relaxed on r²SCAN+rVV10's forces at the k-point (¼, ¼, ¼). Values in r²SCAN, PBEsol and LDA are each relaxed again in that functional, on its own lattice, and HSE06's are single points on the r²SCAN+rVV10 structures. Energies, gaps and charges are taken on four k-points that include Γ, after a search for lower electronic states, which also tries spin in the main method, and in the others if the gap is narrow. A gap is between the last filled and the first empty level there, a defect's included. The smooth cutoff is centred at 570 eV, or 510 eV in HSE06. The film is a bulk cell with no surfaces, whose plane is held at this strain from the same composition's stress-free polar phase (positive is tensile). It can stretch and shear out of that plane. The polar phase's long axis is a, its polar and spacer layers alternate along b, and its polar axis is c. Space groups are those of the pure oxides. Each phase was tested for a plateau by relaxing its atoms further, towards 0.001 eV/Å, and then its cell if they moved, and any fall of over 0.5 meV per formula unit was kept. The cations are in one fixed quasi-random arrangement. Coordinations are Hoppe's effective ones, with their weighted bond lengths. The search for the tetragonal phase leans against forms in which Hf and Zr lose their eighth bond, and of two searches for a sevenfold phase, one that keeps it whole is preferred to one that half collapses. Each rival phase is clamped to the same plane, in the lowest of the orientations that fit it best. The polar phase has the film's named orientation, and is listed again in its own lowest one, which is the fair match for its rivals. Lattices are in the first one's axes. The orientations that are tried follow the pure phase's shape and symmetry, so with dopants or vacancies an untried one can lie lower. The other methods keep the main one's orientations, which needn't be their lowest, as the functionals differ in how far they favour a denser one. A phase that wasn't found may last in an orientation that fits less well. Two cells' levels are lined up by the mean electrostatic potential at their O atoms. There is no vibrational, surface or interface energy.", "known_errors": ["The checks against measurements give mean differences, for r²SCAN+rVV10 unless another method is named. Our marks were set beforehand. A value's is in brackets, and changes between compositions or stresses have to be within 50% of their size, with 80% going the right way.", "The polar phase's lattice constants, against measured ones of HfO2 with Ce, Y or Zr and of ZrO2: 0.6% off on 16 values (mark 1%). This met our marks.", "The HSE06 gap, against a film of Hf0.5Zr0.5O2: 6% too high on 1 value (mark 10%). This met our marks.", "The tetragonal phase's energy over the monoclinic's at 0 K, against the heats of that change in hot HfO2 and ZrO2: 28% too high on 2 values (mark 30%); the change is 98% off. This missed our marks.", "Whether the dopants with which one lab found a high remanent polarisation (Y, La, Sr, Ba, Nd, Sm and Er) favour polar over monoclinic HfO2, at 6.25%, more than those with a low one (Al, Ga, In, Mg, Co and Ni): 42 of 42 pairs go the right way. This met our marks. The order within either group wasn't tested.", "Which way HfO2's phases move with more Y, Sr, Ba, Mg or Ce, against experiment: 5 of 6 go the right way. This met our marks. The wrong one is Mg's.", "Other dopants weren't checked, nor the effects of vacancies or strain.", "VASP's r²SCAN+rVV10 differs by 6% on 23 energies (of 36 meV per formula unit on average).", "In undoped crystals, on 33 energies (of 47 meV per formula unit on average), the differences from the RPA are 6% for r²SCAN+rVV10, 33% for r²SCAN, 13% for PBEsol, 35% for LDA and 50% for HSE06.", "A doped cell's stress-free phases are searched twice, the second time harder. So a lower form may remain.", "Another quasi-random arrangement of the dopants changed 84 energies between phases by 24% on average, and 28 meV per formula unit at most."], "energy_over_the_polar_phase_meV_per_formula_unit": {"monoclinic (P2₁/c)": {"r²SCAN+rVV10": -27.8, "r²SCAN": -41.4, "PBEsol": -44.4, "LDA": -33.3, "HSE06": -49.2, "methods_agree_on_the_sign": "yes"}, "antipolar orthorhombic (Pbca)": {"r²SCAN+rVV10": -15.6, "r²SCAN": -11.1, "PBEsol": -12.8, "LDA": -15.1, "HSE06": -8.4, "methods_agree_on_the_sign": "yes"}, "tetragonal (P4₂/nmc)": {"r²SCAN+rVV10": 41.9, "r²SCAN": 40.7, "PBEsol": 41.7, "LDA": 36.0, "HSE06": 41.4, "methods_agree_on_the_sign": "yes"}, "non-polar orthorhombic (Pbcn)": {"r²SCAN+rVV10": 93.9, "r²SCAN": 54.5, "PBEsol": 90.6, "HSE06": 25.5, "methods_agree_on_the_sign": "yes among these, but there is no value in LDA"}, "best-oriented polar": {"r²SCAN+rVV10": 0.0, "r²SCAN": 0.0, "PBEsol": 0.0, "LDA": 0.0, "HSE06": 0.0, "methods_agree_on_the_sign": "too close to tell"}}, "lowest_of_these": {"r²SCAN+rVV10": "monoclinic", "r²SCAN": "monoclinic", "PBEsol": "monoclinic", "LDA": "monoclinic", "HSE06": "monoclinic"}, "changes": {"from": "Hf0.5Zr0.5O2 with Y on 6.25% of the cation sites and Ta on 6.25% of the cation sites, stress-free", "the monoclinic (P2₁/c) phase's energy over that of the polar phase in the film's named orientation, in meV per formula unit": {"r²SCAN+rVV10": 4.6, "r²SCAN": 7.6, "PBEsol": 5.8, "LDA": 4.6, "HSE06": 9.8, "methods_agree_on_the_sign": "yes"}, "the antipolar orthorhombic (Pbca) phase's energy over that of the polar phase in the film's named orientation, in meV per formula unit": {"r²SCAN+rVV10": 1.3, "r²SCAN": 1.8, "PBEsol": 1.1, "LDA": 0.9, "HSE06": 1.9, "methods_agree_on_the_sign": "too close to tell"}, "the tetragonal (P4₂/nmc) phase's energy over that of the polar phase in the film's named orientation, in meV per formula unit": {"r²SCAN+rVV10": 4.4, "r²SCAN": 2.1, "PBEsol": 5.4, "LDA": 10.9, "HSE06": 3.3, "methods_agree_on_the_sign": "yes"}, "the non-polar orthorhombic (Pbcn) phase's energy over that of the polar phase in the film's named orientation, in meV per formula unit": {"r²SCAN+rVV10": 14.2, "r²SCAN": 16.2, "PBEsol": 13.2, "HSE06": 12.9, "methods_agree_on_the_sign": "yes among these, but there is no value in LDA", "note": "The other case's record lists a doubt on this."}, "the polar phase's gap, in eV": {"r²SCAN+rVV10": 0.0, "r²SCAN": -0.01, "PBEsol": 0.0, "LDA": 0.0, "HSE06": 0.0, "methods_agree_on_the_sign": "too close to tell"}, "the polar phase's last filled and first empty levels, in eV": {"HSE06": [0.0, 0.0]}}, "phases": {"polar orthorhombic (Pca2₁)": {"search": "PET-MAD relaxed 17 starts, of which 17 kept this phase, and r²SCAN+rVV10 refined 1.", "r²SCAN+rVV10": {"a_b_c_A": [5.255, 5.05, 5.073], "angles_deg": [89.7, 89.9, 90.0], "volume_per_cation_site_A3": 33.66, "by_element": {"Y": {"coordination": 6.8, "bond_A": 2.259, "bader_charge_e": 2.25}, "Hf": {"coordination": 6.7, "bond_A": 2.132, "bader_charge_e": 2.73}, "Zr": {"coordination": 6.7, "bond_A": 2.146, "bader_charge_e": 2.69}, "Ta": {"coordination": 6.6, "bond_A": 2.046, "bader_charge_e": 3.04}, "O": {"coordination": 3.4, "bond_A": 2.135, "bader_charge_e": -1.35}}, "mean_anion_shifts_from_fluorite_A": {"tetragonal_along_a": 0.352, "polar_along_c": 0.284, "antipolar_along_c": 0.28}, "mean_stress_in_the_plane_GPa": 0.0, "rms_shift_from_the_pure_phase_A": 0.07}, "r²SCAN": {"a_b_c_A": [5.273, 5.061, 5.089], "angles_deg": [89.7, 89.9, 90.0]}, "PBEsol": {"a_b_c_A": [5.247, 5.044, 5.066], "angles_deg": [89.7, 89.9, 90.0]}, "LDA": {"a_b_c_A": [5.202, 5.007, 5.024], "angles_deg": [89.7, 89.9, 90.0]}, "gap_eV": {"r²SCAN+rVV10": 4.19, "r²SCAN": 4.19, "PBEsol": 3.69, "LDA": 3.69, "HSE06": 5.33}}, "monoclinic (P2₁/c)": {"search": "PET-MAD relaxed 20 starts, of which 20 kept this phase, and r²SCAN+rVV10 refined 3.", "r²SCAN+rVV10": {"a_b_c_A": [5.255, 5.05, 5.264], "angles_deg": [98.6, 90.0, 90.0], "volume_per_cation_site_A3": 34.54, "by_element": {"Y": {"coordination": 6.7, "bond_A": 2.247, "bader_charge_e": 2.23}, "Hf": {"coordination": 6.7, "bond_A": 2.127, "bader_charge_e": 2.72}, "Zr": {"coordination": 6.7, "bond_A": 2.14, "bader_charge_e": 2.68}, "Ta": {"coordination": 6.6, "bond_A": 2.045, "bader_charge_e": 3.04}, "O": {"coordination": 3.4, "bond_A": 2.131, "bader_charge_e": -1.35}}, "mean_stress_in_the_plane_GPa": -0.8}, "r²SCAN": {"a_b_c_A": [5.273, 5.061, 5.297], "angles_deg": [98.8, 90.0, 90.0]}, "PBEsol": {"a_b_c_A": [5.247, 5.044, 5.276], "angles_deg": [99.0, 90.0, 90.0]}, "LDA": {"a_b_c_A": [5.202, 5.007, 5.225], "angles_deg": [98.9, 90.0, 90.0]}, "gap_eV": {"r²SCAN+rVV10": 4.12, "r²SCAN": 4.09, "PBEsol": 3.56, "LDA": 3.57, "HSE06": 5.21}, "last_filled_and_first_empty_levels'_shifts_from_the_polar_phase_eV": {"HSE06": [-0.06, -0.17]}}, "antipolar orthorhombic (Pbca)": {"search": "PET-MAD relaxed 18 starts, of which 18 kept this phase, and r²SCAN+rVV10 refined 2.", "r²SCAN+rVV10": {"a_b_c_A": [5.255, 5.05, 5.026], "volume_per_cation_site_A3": 33.35, "by_element": {"Y": {"coordination": 6.8, "bond_A": 2.26, "bader_charge_e": 2.25}, "Hf": {"coordination": 6.8, "bond_A": 2.135, "bader_charge_e": 2.73}, "Zr": {"coordination": 6.8, "bond_A": 2.147, "bader_charge_e": 2.69}, "Ta": {"coordination": 6.8, "bond_A": 2.052, "bader_charge_e": 3.04}, "O": {"coordination": 3.4, "bond_A": 2.136, "bader_charge_e": -1.35}}, "mean_stress_in_the_plane_GPa": -0.5}, "r²SCAN": {"a_b_c_A": [5.273, 5.061, 5.038]}, "PBEsol": {"a_b_c_A": [5.247, 5.044, 5.02]}, "LDA": {"a_b_c_A": [5.202, 5.007, 4.982]}, "gap_eV": {"r²SCAN+rVV10": 4.21, "r²SCAN": 4.2, "PBEsol": 3.69, "LDA": 3.71, "HSE06": 5.34}, "last_filled_and_first_empty_levels'_shifts_from_the_polar_phase_eV": {"HSE06": [-0.12, -0.11]}}, "tetragonal (P4₂/nmc)": {"search": "PET-MAD relaxed 18 starts, of which 18 kept this phase, and r²SCAN+rVV10 refined 2.", "r²SCAN+rVV10": {"a_b_c_A": [5.255, 5.05, 5.077], "volume_per_cation_site_A3": 33.69, "by_element": {"Y": {"coordination": 7.6, "bond_A": 2.306, "bader_charge_e": 2.26}, "Hf": {"coordination": 6.3, "bond_A": 2.125, "bader_charge_e": 2.73}, "Zr": {"coordination": 6.6, "bond_A": 2.149, "bader_charge_e": 2.7}, "Ta": {"coordination": 4.9, "bond_A": 1.957, "bader_charge_e": 3.01}, "O": {"coordination": 3.1, "bond_A": 2.13, "bader_charge_e": -1.35}}, "mean_stress_in_the_plane_GPa": 0.2, "rms_shift_from_the_pure_phase_A": 0.13, "share_of_Hf_and_Zr_with_eight_bonds_of_those_that_vacancies_allow": 1}, "r²SCAN": {"a_b_c_A": [5.273, 5.061, 5.098], "angles_deg": [89.9, 91.2, 90.0]}, "PBEsol": {"a_b_c_A": [5.247, 5.044, 5.068]}, "LDA": {"a_b_c_A": [5.202, 5.007, 5.021]}, "gap_eV": {"r²SCAN+rVV10": 4.42, "r²SCAN": 4.49, "PBEsol": 3.91, "LDA": 3.83, "HSE06": 5.56}, "last_filled_and_first_empty_levels'_shifts_from_the_polar_phase_eV": {"HSE06": [-0.15, 0.08]}}, "non-polar orthorhombic (Pbcn)": {"search": "PET-MAD relaxed 19 starts, of which 17 kept this phase, and r²SCAN+rVV10 refined 1.", "r²SCAN+rVV10": {"a_b_c_A": [5.255, 5.05, 5.616], "angles_deg": [90.1, 89.8, 90.0], "volume_per_cation_site_A3": 37.26, "by_element": {"Y": {"coordination": 5.9, "bond_A": 2.238, "bader_charge_e": 2.27}, "Hf": {"coordination": 5.8, "bond_A": 2.09, "bader_charge_e": 2.74}, "Zr": {"coordination": 5.8, "bond_A": 2.105, "bader_charge_e": 2.71}, "Ta": {"coordination": 5.7, "bond_A": 1.993, "bader_charge_e": 3.05}, "O": {"coordination": 2.8, "bond_A": 2.094, "bader_charge_e": -1.36}}, "mean_stress_in_the_plane_GPa": 4.6}, "r²SCAN": {"a_b_c_A": [5.273, 5.061, 5.65]}, "PBEsol": {"a_b_c_A": [5.247, 5.044, 5.622], "angles_deg": [90.1, 89.8, 90.0]}, "gap_eV": {"r²SCAN+rVV10": 4.63, "r²SCAN": 4.57, "PBEsol": 4.11, "HSE06": 5.77}, "last_filled_and_first_empty_levels'_shifts_from_the_polar_phase_eV": {"HSE06": [-0.35, 0.09]}}, "best-oriented polar": {"search": "PET-MAD relaxed 18 starts, of which 18 kept this phase, and r²SCAN+rVV10 refined 2.", "r²SCAN+rVV10": {"a_b_c_A": [5.255, 5.05, 5.073], "angles_deg": [89.7, 89.9, 90.0], "volume_per_cation_site_A3": 33.66, "by_element": {"Y": {"coordination": 6.8, "bond_A": 2.259, "bader_charge_e": 2.25}, "Hf": {"coordination": 6.7, "bond_A": 2.132, "bader_charge_e": 2.73}, "Zr": {"coordination": 6.7, "bond_A": 2.146, "bader_charge_e": 2.69}, "Ta": {"coordination": 6.6, "bond_A": 2.046, "bader_charge_e": 3.04}, "O": {"coordination": 3.4, "bond_A": 2.135, "bader_charge_e": -1.35}}, "mean_stress_in_the_plane_GPa": 0.0}, "r²SCAN": {"a_b_c_A": [5.273, 5.061, 5.089], "angles_deg": [89.7, 89.9, 90.0]}, "PBEsol": {"a_b_c_A": [5.247, 5.044, 5.066], "angles_deg": [89.7, 89.9, 90.0]}, "LDA": {"a_b_c_A": [5.202, 5.007, 5.024], "angles_deg": [89.7, 89.9, 90.0]}, "gap_eV": {"r²SCAN+rVV10": 4.19, "r²SCAN": 4.19, "PBEsol": 3.69, "LDA": 3.69, "HSE06": 5.33}, "last_filled_and_first_empty_levels'_shifts_from_the_polar_phase_eV": {"HSE06": [0.0, 0.0]}}}, "r²SCAN+rVV10_structure_of_the_polar_phase": {"cell_A": [[10.511, 0.0, 0.0], [0.0, 10.101, 0.0], [0.02, 0.059, 10.147]], "fractional_positions": {"Y": "0.0125 0.0075 0.0015; 0.5132 0.5041 0.5008", "Hf": "0.0170 0.0090 0.5004; 0.9850 0.2404 0.7487; 0.0159 0.5087 0.5003; 0.9833 0.7419 0.2533; 0.2674 0.2394 0.4969; 0.2654 0.7429 0.5015; 0.4854 0.2417 0.2512; 0.4841 0.2398 0.7511; 0.5163 0.5078 0.0004; 0.4854 0.7405 0.2493; 0.7360 0.0098 0.7523; 0.7663 0.2435 0.0014; 0.7676 0.2405 0.5015; 0.7672 0.7422 0.9992", "Zr": "0.9848 0.2426 0.2518; 0.0134 0.5085 0.0000; 0.9816 0.7417 0.7495; 0.2349 0.0082 0.2489; 0.2343 0.0105 0.7489; 0.2640 0.2409 0.9969; 0.2343 0.5078 0.7509; 0.2673 0.7427 0.9975; 0.5162 0.0089 0.0011; 0.5146 0.0079 0.4976; 0.7356 0.0108 0.2497; 0.7345 0.5102 0.2501; 0.7337 0.5067 0.7501; 0.7646 0.7419 0.4994", "Ta": "0.2333 0.5102 0.2491; 0.4849 0.7408 0.7487", "O": "0.1361 0.1513 0.1300; 0.1187 0.1441 0.3768; 0.1325 0.1453 0.6231; 0.1238 0.1529 0.8699; 0.0703 0.4179 0.1884; 0.1876 0.4132 0.4225; 0.0680 0.4096 0.6785; 0.1850 0.4140 0.9331; 0.1409 0.6412 0.1299; 0.1165 0.6431 0.3744; 0.1350 0.6429 0.6236; 0.1155 0.6438 0.8763; 0.0731 0.9052 0.1919; 0.1860 0.9107 0.4363; 0.0681 0.9094 0.6793; 0.1914 0.9076 0.9252; 0.3841 0.1138 0.1251; 0.3674 0.0986 0.3747; 0.3835 0.1069 0.6244; 0.3689 0.1049 0.8751; 0.3133 0.3527 0.1854; 0.4306 0.3262 0.4255; 0.3195 0.3439 0.6738; 0.4320 0.3417 0.9295; 0.3817 0.6009 0.1278; 0.3550 0.6085 0.3687; 0.3843 0.6172 0.6328; 0.3703 0.6086 0.8742; 0.3241 0.8439 0.1723; 0.4352 0.8355 0.4302; 0.3231 0.8399 0.6829; 0.4409 0.8368 0.9210; 0.6331 0.1466 0.1250; 0.6169 0.1448 0.3745; 0.6339 0.1399 0.6261; 0.6152 0.1460 0.8763; 0.5651 0.4101 0.1805; 0.6909 0.4050 0.4252; 0.5710 0.4057 0.6926; 0.6842 0.4142 0.9366; 0.6311 0.6453 0.1221; 0.6217 0.6516 0.3711; 0.6302 0.6529 0.6327; 0.6114 0.6491 0.8730; 0.5676 0.9103 0.1823; 0.6842 0.9135 0.4345; 0.5632 0.9025 0.6873; 0.6863 0.9135 0.9333; 0.8776 0.1141 0.1307; 0.8684 0.1066 0.3779; 0.8855 0.1038 0.6261; 0.8606 0.1139 0.8711; 0.8222 0.3479 0.1757; 0.9380 0.3385 0.4341; 0.8183 0.3393 0.6791; 0.9367 0.3395 0.9300; 0.8858 0.6114 0.1251; 0.8692 0.6046 0.3759; 0.8826 0.6048 0.6239; 0.8632 0.6009 0.8762; 0.8192 0.8430 0.1774; 0.9337 0.8404 0.4303; 0.8152 0.8425 0.6797; 0.9294 0.8298 0.9240"}}, "notes_on_the_results": {"doubts": ["In LDA, the Pbcn phase relaxed to a structure nearer to the monoclinic phase. It ended 0.11 Å rms from the pure monoclinic phase, with 0 atoms over 0.7 Å from its sites, and 15% of the way to the tetragonal phase."]}, "run_times": ["one phase's search with PET-MAD, and its r²SCAN+rVV10 relaxations in our DFT code, 10 runs (96 atoms): 168 to 584 s each on 8 vCPUs (AMD EPYC).", "tighter r²SCAN+rVV10 relaxations of the phases in our DFT code, 7 runs (96 atoms): 58 to 121 s each on 8 vCPUs (AMD EPYC, AMD EPYC 9755).", "one phase's r²SCAN+rVV10 relaxations in our DFT code as a clamped film, with starts and steps from PET-MAD, 6 runs (96 atoms): 187 to 406 s each on 8 vCPUs (AMD EPYC, AMD EPYC 9755, Intel Xeon).", "r²SCAN+rVV10 single points in our DFT code, with a search for lower electronic states and Bader charges (96 atoms): 2,920 s on 8 vCPUs (AMD EPYC 9755).", "the phases, bands and saddle relaxed again in r²SCAN, in our DFT code, with steps from PET-MAD (96 atoms): 2,261 s on 8 vCPUs (AMD EPYC).", "tighter r²SCAN relaxations of the phases in our DFT code (96 atoms): 461 s on 8 vCPUs (AMD EPYC 9755).", "r²SCAN single points in our DFT code, with a search for lower electronic states (96 atoms): 1,325 s on 8 vCPUs (AMD EPYC 9755).", "the phases, bands and saddle relaxed again in PBEsol, in our DFT code, with steps from PET-MAD (96 atoms): 997 s on 8 vCPUs (AMD EPYC).", "tighter PBEsol relaxations of the phases in our DFT code (96 atoms): 268 s on 8 vCPUs (Intel Xeon).", "PBEsol single points in our DFT code, with a search for lower electronic states (96 atoms): 290 s on 8 vCPUs (AMD EPYC 9755).", "the phases, bands and saddle relaxed again in LDA, in our DFT code, with steps from PET-MAD (96 atoms): 1,815 s on 8 vCPUs (AMD EPYC).", "tighter LDA relaxations of the phases in our DFT code (96 atoms): 216 s on 8 vCPUs (AMD EPYC 9755).", "LDA single points in our DFT code, with a search for lower electronic states (96 atoms): 206 s on 8 vCPUs (AMD EPYC 9755).", "HSE06 single points in our DFT code, with a search for lower electronic states (96 atoms): 84 s on one H100."]}